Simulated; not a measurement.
{"property": "binding energies and charge levels of a defect pair", "host": "hafnon, HfSiO₄", "formula": "HfSiO4", "space_group": "I4_1/amd", "defect": "Si on a site of Hf next to Si on a site of Hf", "symbol": "Si_Hf–Si_Hf", "method": "The defects' values and the gaps are calculated by DFT, and not measured. The main ones are the hybrid HSE06's, with PBE0's and r²SCAN's beside them where those were obtained. The program is the DFT code, a plane-wave PAW code, at 420 eV, with one mean-value k-point in each supercell. In every functional the cell is held at r²SCAN's lattice, and the host's sites and the distances between them are r²SCAN's. At each charge r²SCAN relaxed many starts in the small cell (sites, bonds made or broken, spins and random moves), and the best of those in the main cell. HSE06 then relaxed the best few at the charges that might be stable, with further starts where a carrier might settle on one atom. PBE0, whose gap is wider, relaxed HSE06's lowest states again. Charged cells have Kumagai and Oba's correction (Phys. Rev. B 89, 195205), by our own code, with the static permittivity. Band edges are the perfect crystal's in the same functional, a hybrid's from a coarse mesh plus r²SCAN's change to a fine one, and they aren't shifted to the measured gap. As a check of the size, r²SCAN's lowest structures were relaxed again in the large cell. There is no spin–orbit coupling, dispersion term or vibrational energy. Each run's spin is collinear and fixed. Open shells with no net spin were tried only on dangling bonds in a covalent crystal, or where some moments had turned over by themselves. Holes on separate anions were mostly tried only with parallel spins, so their net spin is undecided.", "known_error": "Against 60 measured levels of pairs, most of them in Si and none a deep one in an oxide, this method's HSE06 missed by 0.09 eV on average and by at most 0.42, so close levels or spins may be in the wrong order, and 14 of the 60 came out metastable or at or beyond a band's edge. Against 18 measured binding energies HSE06 missed by 0.21 eV on average and by at most 0.74, nearly always binding too strongly. Other functionals' values weren't checked against measurements. Levels in wide-gap oxides and nitrides are probably less sure, since they move with the share of exact exchange. The large cell moved about 95% of r²SCAN's levels and bindings by 0.09 eV or less, though it tends to move a layered host's further. Searching 61 defects again, with three times the random moves, found a lower state in HSE06 for 5 of them, by 0.2 to 0.5 eV, and at 7 of 183 stable charges.", "definitions": "The two parts are nearest neighbours of their kinds of site, and an interstitial lies beside its partner or on an atom beside it. A binding energy is the separate parts' energy less the pair's, so it's positive where they attract. At a fixed charge the parts share it in the cheapest way that their counted states allow, which may leave a hole (h⁺) or an electron (e⁻) to the crystal. At a given Fermi level each has its own stable charge, and electrons come and go at that level. A neutral defect is the lowest of its neutral state and its charged ones with their carriers given to the crystal, at the band's edge or self-trapped. Each charge has the lowest sites, shape and spin that were found for it, so a level may join states on unlike sites. Levels are thermodynamic. Stable charges, structures and unlabelled values are HSE06's. A level at or just beyond an edge is of a localised state, and may lie inside the real gap, above all where HSE06's is too narrow. Another functional's values are for the same charges, from its own valence band, and may lie outside its own gap. They're left out where no such state was obtained in it, or its lowest isn't counted. A state isn't counted if a carrier has over 30% of its weight spread on the far half of the atoms, so shallow, hydrogen-like levels are missing, and such a donor or acceptor shows as charged across the gap. Nor is one in which the host breaks down at an extreme charge, by joining its anions with more holes than the parts bring or by further atoms leaving their sites, though most that have a milder charge's shape do count, as do most pairs with v_O at +2. Such states weren't searched in full. A state's energy is its cell's less the perfect cell's, with its electrons exchanged at the valence band's top and no reservoir for its atoms. Its nearest atoms are in Å from its middle. An atom's moment is the spin in its share of the cell, which can be a neighbour's dangling bond's. A small v is a vacancy.", "notes_with_values_in_HSE06_unless_they_name_another_method": ["Some of these results are doubtful; see the notes after them."], "band_gap_eV": {"HSE06": 7.24, "PBE0": 8.02, "r2SCAN": 6.0}, "binding_energies": {"at_fixed_charge": [{"reaction": "Si_Hf(+2) + Si_Hf(+2) → Si_Hf–Si_Hf(+4)", "doubt": "Undecided, since in HSE06 it would move by -1.5 eV with the rearranged states that aren't counted.", "binding_eV": {"HSE06": 1.3, "PBE0": 1.31, "r2SCAN": 0.8, "r2SCAN_in_the_large_cell": 0.85}}, {"reaction": "Si_Hf(+1) + Si_Hf(+2) → Si_Hf–Si_Hf(+3)", "doubt": "Undecided, since in HSE06 it would move by -0.8 eV with the rearranged states that aren't counted.", "binding_eV": {"HSE06": 1.66, "PBE0": 1.67, "r2SCAN": 1.13, "r2SCAN_in_the_large_cell": 1.13}}, {"reaction": "Si_Hf(+1) + Si_Hf(+1) → Si_Hf–Si_Hf(+2)", "doubt": "Undecided, since in HSE06 it would move by -0.5 eV with the rearranged states that aren't counted.", "binding_eV": {"HSE06": 1.64, "PBE0": 1.65, "r2SCAN": 1.08, "r2SCAN_in_the_large_cell": 1.08}}, {"reaction": "Si_Hf(0) + Si_Hf(+1) → Si_Hf–Si_Hf(+1)", "binding_eV": {"HSE06": 1.39, "PBE0": 1.39, "r2SCAN": 1.09, "r2SCAN_in_the_large_cell": 1.18}}, {"reaction": "Si_Hf(0) + Si_Hf(0) → Si_Hf–Si_Hf(0)", "binding_eV": {"HSE06": 0.98, "PBE0": 0.99, "r2SCAN": 0.92, "r2SCAN_in_the_large_cell": 0.98}}, {"reaction": "Si_Hf(-1) + Si_Hf(-1) → Si_Hf–Si_Hf(-2)", "binding_eV": {"HSE06": 3.29, "PBE0": 3.28, "r2SCAN": 3.01, "r2SCAN_in_the_large_cell": 2.94}}, {"reaction": "Si_Hf(-2) + Si_Hf(-2) → Si_Hf–Si_Hf(-4)", "binding_eV": {"HSE06": 0.57, "PBE0": 0.56, "r2SCAN": 0.78, "r2SCAN_in_the_large_cell": 0.63}}], "by_fermi_level_in_HSE06": [{"fermi_level": "the valence band's top", "reaction": "Si_Hf(+2) + Si_Hf(+2) → Si_Hf–Si_Hf(+4)", "doubt": "Undecided, since in HSE06 it would move by -1.5 eV with the rearranged states that aren't counted.", "binding_eV": {"HSE06": 1.3}}, {"fermi_level": "mid-gap", "reaction": "Si_Hf(0) + Si_Hf(0) → Si_Hf–Si_Hf(0)", "binding_eV": {"HSE06": 0.98}}, {"fermi_level": "the conduction band's bottom", "reaction": "Si_Hf(-2) + Si_Hf(-2) → Si_Hf–Si_Hf(-4)", "binding_eV": {"HSE06": 0.57}}], "between_neutral_defects_in_HSE06": {"binding_eV": {"HSE06": 0.98}, "with_their_carriers_in_the_crystal": []}}, "stable_charges_in_HSE06": [4, 3, 2, 1, 0, -2, -4], "charge_transition_levels": [{"transition": "(+4/+3)", "above_valence_band_eV": {"HSE06": 0.03, "PBE0": 0.42, "r2SCAN": -0.64, "r2SCAN_in_the_large_cell": -0.62}, "below_conduction_band_in_HSE06_eV": 7.21}, {"transition": "(+3/+2)", "above_valence_band_eV": {"HSE06": 0.4, "PBE0": 0.79, "r2SCAN": -0.26, "r2SCAN_in_the_large_cell": -0.27}, "below_conduction_band_in_HSE06_eV": 6.84}, {"transition": "(+2/+1)", "above_valence_band_eV": {"HSE06": 0.86, "PBE0": 1.26, "r2SCAN": 0.06, "r2SCAN_in_the_large_cell": -0.01}, "below_conduction_band_in_HSE06_eV": 6.38}, {"transition": "(+1/0)", "above_valence_band_eV": {"HSE06": 1.01, "PBE0": 1.4, "r2SCAN": 0.25, "r2SCAN_in_the_large_cell": 0.28}, "below_conduction_band_in_HSE06_eV": 6.23}, {"transition": "(0/-2)", "above_valence_band_eV": {"HSE06": 4.04, "PBE0": 4.44, "r2SCAN": 3.28, "r2SCAN_in_the_large_cell": 3.36}, "below_conduction_band_in_HSE06_eV": 3.2}, {"transition": "(-2/-4)", "above_valence_band_eV": {"HSE06": 6.75, "PBE0": 7.15, "r2SCAN": 5.91, "r2SCAN_in_the_large_cell": 5.92}, "below_conduction_band_in_HSE06_eV": 0.49}], "levels_of_metastable_charges_between": [{"transition": "(0/-1)", "above_valence_band_eV": {"HSE06": 4.12, "r2SCAN": 3.31}, "below_conduction_band_in_HSE06_eV": 3.12}, {"transition": "(-1/-2)", "above_valence_band_eV": {"HSE06": 3.97, "r2SCAN": 3.25}, "below_conduction_band_in_HSE06_eV": 3.28}, {"transition": "(-3/-4)", "above_valence_band_eV": {"HSE06": 6.1, "r2SCAN": 5.31}, "below_conduction_band_in_HSE06_eV": 1.14}], "parts_alone": {"Si_Hf": {"stable_charges_in_HSE06": [2, 1, 0, -1, -2], "charge_transition_levels": [{"transition": "(+2/+1)", "above_valence_band_eV": {"HSE06": 0.39, "PBE0": 0.78, "r2SCAN": -0.32, "r2SCAN_in_the_large_cell": -0.33}, "below_conduction_band_in_HSE06_eV": 6.85}, {"transition": "(+1/0)", "above_valence_band_eV": {"HSE06": 0.61, "PBE0": 0.99, "r2SCAN": 0.08, "r2SCAN_in_the_large_cell": 0.09}, "below_conduction_band_in_HSE06_eV": 6.63}, {"transition": "(0/-1)", "above_valence_band_eV": {"HSE06": 5.2, "PBE0": 5.59, "r2SCAN": 4.33, "r2SCAN_in_the_large_cell": 4.34}, "below_conduction_band_in_HSE06_eV": 2.04}, {"transition": "(-1/-2)", "above_valence_band_eV": {"HSE06": 5.39, "PBE0": 5.79, "r2SCAN": 4.79, "r2SCAN_in_the_large_cell": 4.76}, "below_conduction_band_in_HSE06_eV": 1.85}]}}, "states": [{"method": "HSE06", "charge": 4, "stable_for_fermi_levels_eV": [0.0, 0.03], "net_spin_μB": 4, "structure": "One Si lies between the sites, with 4 O at 1.59 to 1.71 Å. One Si lies between the sites, with 4 O at 1.60 to 1.66 Å. An 8-fold site of Hf is empty, 1.85 Å from the Si and 2.12 Å from the Si. An 8-fold site of Hf is empty, 5.05 Å from the Si and 2.05 Å from the Si. The two empty sites are 3.61 Å apart. Those two atoms are 3.92 Å apart. Its largest moments, in μB, are 0.90 on O, 0.89 on O, 0.82 on O and 0.81 on O.", "energy_eV": {"HSE06": 30181.16}, "of_which_Kumagai_Oba_correction_eV": 0.386, "nearest_atoms": ["Si -2.08 1.28 1.00", "Si 0.71 -1.12 -0.38", "O -3.09 0.05 0.91", "O 0.33 -0.21 -1.64", "O -1.02 1.86 -0.06", "O 1.08 -0.19 0.90", "O -1.16 1.17 2.35", "O -0.60 -2.10 -0.10", "O 2.03 -2.11 -0.54", "O -2.89 2.75 1.32", "O 2.30 2.00 -0.65", "O 4.43 -0.04 -1.44", "O 2.40 -1.40 -3.08", "O -0.98 -1.42 2.47", "O -2.31 -0.06 -1.61", "O 2.49 1.22 -3.16", "O 3.65 0.08 1.06", "Hf -0.81 3.48 2.06", "Si -4.39 -0.09 1.98", "O -4.29 1.95 -0.69", "Si -0.92 -3.41 -1.09", "Si 2.29 -3.42 0.48", "Si -4.28 3.14 0.39", "Si -1.03 -0.10 -2.55"], "next_state_found": {"method": "HSE06", "higher_by_eV": {"HSE06": 0.14}, "net_spin_μB": 4, "structure": "One Si lies 0.63 Å from an 8-fold site of Hf, with 5 O at 1.67 to 1.86 Å. One Si lies 0.64 Å from an 8-fold site of Hf, with 5 O at 1.67 to 1.85 Å. Those two atoms are 4.36 Å apart. Its largest moments, in μB, are 0.84 on O, 0.81 on O, 0.69 on O, 0.68 on O, 0.25 on O and 0.25 on O."}}, {"method": "HSE06", "charge": 3, "stable_for_fermi_levels_eV": [0.03, 0.4], "net_spin_μB": 3, "structure": "One Si lies between the sites, with 4 O at 1.59 to 1.71 Å. One Si lies between the sites, with 4 O at 1.60 to 1.67 Å. An 8-fold site of Hf is empty, 1.85 Å from the Si and 2.10 Å from the Si. An 8-fold site of Hf is empty, 5.05 Å from the Si and 2.05 Å from the Si. The two empty sites are 3.61 Å apart. Those two atoms are 3.90 Å apart. Its largest moments, in μB, are 0.89 on O, 0.88 on O and 0.81 on O.", "energy_eV": {"HSE06": 30181.191}, "of_which_Kumagai_Oba_correction_eV": -0.039, "nearest_atoms": ["Si -2.08 1.27 0.99", "Si 0.71 -1.10 -0.34", "O -3.09 0.04 0.90", "O 1.05 -0.22 0.95", "O 0.32 -0.22 -1.62", "O -1.03 1.86 -0.08", "O -1.16 1.17 2.34", "O 2.00 -2.13 -0.56", "O -0.60 -2.11 -0.10", "O -2.89 2.74 1.31", "O 2.26 1.99 -0.66", "O 4.40 -0.01 -1.54", "O 2.39 -1.40 -3.09", "O -2.31 -0.06 -1.62", "O -1.02 -1.43 2.48", "O 3.68 -0.09 1.01", "O 2.46 1.22 -3.18", "Hf -0.81 3.47 2.05", "Si -4.39 -0.09 1.97", "O -4.29 1.94 -0.70", "Si 2.29 -3.42 0.47", "Si -0.92 -3.41 -1.09", "Si -4.28 3.14 0.38"], "next_state_found": {"method": "HSE06", "higher_by_eV": {"HSE06": 0.23}, "net_spin_μB": 1, "structure": "One Si lies 0.57 Å from an 8-fold site of Hf, with 5 O at 1.69 to 1.80 Å. One Si lies 0.65 Å from an 8-fold site of Hf, with 5 O at 1.68 to 1.88 Å. Those two atoms are 4.32 Å apart. Its largest moments, in μB, are 0.84 on O, -0.71 on O, 0.65 on O, 0.30 on O and -0.13 on O. With opposed moments it may be a broken-symmetry stand-in, in which case the true spin state and the gaps to other spins may differ."}}, {"method": "HSE06", "charge": 2, "stable_for_fermi_levels_eV": [0.4, 0.86], "net_spin_μB": 2, "structure": "One Si lies between the sites, with 4 O at 1.60 to 1.71 Å. One Si lies between the sites, with 4 O at 1.60 to 1.67 Å. An 8-fold site of Hf is empty, 1.85 Å from the Si and 2.11 Å from the Si. An 8-fold site of Hf is empty, 5.05 Å from the Si and 2.03 Å from the Si. The two empty sites are 3.61 Å apart. Those two atoms are 3.90 Å apart. Its largest moments, in μB, are 0.89 on O and 0.82 on O.", "energy_eV": {"HSE06": 30181.59}, "of_which_Kumagai_Oba_correction_eV": -0.27, "nearest_atoms": ["Si -2.08 1.28 0.98", "Si 0.72 -1.10 -0.34", "O -3.09 0.05 0.90", "O 0.32 -0.23 -1.62", "O 1.06 -0.22 0.95", "O -1.03 1.87 -0.08", "O -1.16 1.16 2.33", "O 2.00 -2.13 -0.56", "O -0.59 -2.11 -0.10", "O -2.89 2.74 1.31", "O 4.39 -0.07 -1.53", "O 2.33 2.07 -0.75", "O 2.37 -1.42 -3.10", "O -2.31 -0.07 -1.61", "O -1.02 -1.43 2.48", "O 2.44 1.19 -3.17", "O 3.69 -0.13 1.03", "Hf -0.78 3.46 2.04", "Si -4.39 -0.09 1.97", "O -4.31 1.94 -0.69", "Si 2.29 -3.42 0.47", "Si -0.92 -3.41 -1.09", "Si -4.29 3.13 0.38"], "next_state_found": {"method": "HSE06", "higher_by_eV": {"HSE06": 0.08}, "net_spin_μB": 2, "structure": "One Si lies between the sites, with 4 O at 1.60 to 1.71 Å. One Si lies between the sites, with 4 O at 1.59 to 1.67 Å. An 8-fold site of Hf is empty, 1.85 Å from the Si and 2.10 Å from the Si. An 8-fold site of Hf is empty, 5.05 Å from the Si and 2.05 Å from the Si. The two empty sites are 3.61 Å apart. Those two atoms are 3.89 Å apart. Its largest moments, in μB, are 0.89 on O and 0.88 on O."}}, {"method": "HSE06", "charge": 1, "stable_for_fermi_levels_eV": [0.86, 1.01], "net_spin_μB": 1, "structure": "One Si lies between the sites, with 4 O at 1.60 to 1.70 Å. One Si lies between the sites, with 4 O at 1.59 to 1.68 Å. An 8-fold site of Hf is empty, 1.85 Å from the Si and 2.10 Å from the Si. An 8-fold site of Hf is empty, 5.05 Å from the Si and 2.04 Å from the Si. The two empty sites are 3.61 Å apart. Those two atoms are 3.90 Å apart. Its largest moments, in μB, are 0.88 on O.", "energy_eV": {"HSE06": 30182.455}, "of_which_Kumagai_Oba_correction_eV": -0.252, "nearest_atoms": ["Si -2.08 1.28 0.98", "Si 0.71 -1.10 -0.34", "O 0.30 -0.23 -1.61", "O -3.08 0.04 0.89", "O 1.05 -0.23 0.96", "O -1.02 1.86 -0.08", "O -1.17 1.17 2.34", "O 2.00 -2.13 -0.56", "O -0.60 -2.12 -0.09", "O -2.89 2.75 1.30", "O 4.39 -0.15 -1.52", "O 2.33 2.06 -0.68", "O -1.03 -1.43 2.48", "O -2.32 -0.07 -1.62", "O 2.39 1.23 -3.18", "O 2.35 -1.44 -3.17", "O 3.69 -0.14 1.05", "Hf -0.77 3.46 2.05", "Si -4.38 -0.09 1.97", "O -4.31 1.93 -0.69", "Si 2.29 -3.42 0.47", "Si -0.92 -3.41 -1.09", "Si -4.29 3.13 0.38"], "next_state_found": {"method": "HSE06", "higher_by_eV": {"HSE06": 0.09}, "net_spin_μB": 1, "structure": "One Si lies 0.55 Å from an 8-fold site of Hf, with 5 O at 1.69 to 1.84 Å. One Si lies 0.60 Å from an 8-fold site of Hf, with 5 O at 1.69 to 1.91 Å. Those two atoms are 4.26 Å apart. Its largest moments, in μB, are 0.66 on O and 0.27 on O."}}, {"method": "HSE06", "charge": 0, "stable_for_fermi_levels_eV": [1.01, 4.04], "net_spin_μB": 0, "structure": "One Si lies 0.55 Å from an 8-fold site of Hf, with 5 O at 1.68 to 1.87 Å. One Si lies 0.55 Å from an 8-fold site of Hf, with 5 O at 1.68 to 1.86 Å. Those two atoms are 4.22 Å apart.", "energy_eV": {"HSE06": 30183.468}, "of_which_Kumagai_Oba_correction_eV": 0, "nearest_atoms": ["Si -1.85 0.49 0.89", "Si 1.85 -0.49 -0.89", "O 0.28 -0.03 -1.27", "O -0.28 0.02 1.27", "O 1.69 -2.14 -0.44", "O -1.69 2.14 0.44", "O 3.55 -0.08 -1.13", "O -3.55 0.08 1.13", "O -2.21 0.11 -0.80", "O 2.21 -0.11 0.80", "O 1.89 -1.18 -2.62", "O -1.89 1.18 2.62", "O 1.67 2.19 -0.40", "O -1.67 -2.19 0.40", "O 1.81 1.37 -2.90", "O -1.81 -1.37 2.90", "Si 1.75 0.04 -3.74", "Si -1.75 -0.04 3.74"], "next_state_found": {"method": "HSE06", "higher_by_eV": {"HSE06": 0.06}, "net_spin_μB": 0, "structure": "One Si lies 0.55 Å from an 8-fold site of Hf, with 5 O at 1.68 to 1.87 Å. One Si lies 0.55 Å from an 8-fold site of Hf, with 5 O at 1.68 to 1.87 Å. Those two atoms are 4.12 Å apart."}}, {"method": "HSE06", "charge": -1, "stable_for_fermi_levels_eV": null, "net_spin_μB": 1, "structure": "One Si lies between the sites, with 4 O at 1.60 to 1.68 Å. One Si lies 0.80 Å from an 8-fold site of Hf, with 4 O at 1.66 to 2.07 Å. An 8-fold site of Hf is empty, 2.03 Å from the Si and 4.19 Å from the Si. Those two atoms are 2.89 Å apart. Its largest moments, in μB, are 0.56 on Si.", "energy_eV": {"HSE06": 30187.592}, "of_which_Kumagai_Oba_correction_eV": 0.464}, {"method": "HSE06", "charge": -2, "stable_for_fermi_levels_eV": [4.04, 6.75], "net_spin_μB": 0, "structure": "One Si lies between the sites, with 4 O at 1.62 to 1.84 Å and 1 Si at 2.36 Å. One Si lies 0.68 Å from an 8-fold site of Hf, with 3 O at 1.70 to 1.77 Å and 1 Si at 2.36 Å. An 8-fold site of Hf is empty, 2.29 Å from the Si and 4.08 Å from the Si. Those two atoms are 2.36 Å apart.", "energy_eV": {"HSE06": 30191.557}, "of_which_Kumagai_Oba_correction_eV": 1.214, "nearest_atoms": ["Si 0.07 -0.74 -0.02", "Si 1.80 0.63 -0.85", "O -0.74 -0.02 -1.23", "O 0.13 -0.12 1.49", "O 3.45 0.28 -1.04", "O 1.60 2.23 -0.28", "O 1.14 -2.08 -0.15", "O 1.53 1.25 -2.48", "O -1.34 -1.89 0.32", "O -1.85 2.26 0.47", "O -4.07 0.10 1.22", "O 2.72 0.19 1.40", "O -1.91 -1.25 2.98", "O -1.87 1.43 3.01", "O -3.33 0.11 -1.33", "O 1.46 -1.26 -2.70", "Si 1.43 0.03 -3.62", "Si 1.46 0.07 2.38"]}, {"method": "HSE06", "charge": -3, "stable_for_fermi_levels_eV": null, "net_spin_μB": 1, "structure": "One Si lies between the sites, with 3 O at 1.59 to 1.67 Å and 1 Si at 2.23 Å. One Si lies 0.87 Å from an 8-fold site of Hf, with 3 O at 1.66 to 1.69 Å and 1 Si at 2.23 Å. An 8-fold site of Hf is empty, 2.50 Å from the Si and 4.25 Å from the Si. Those two atoms are 2.23 Å apart. Its largest moments, in μB, are 0.66 on Hf.", "energy_eV": {"HSE06": 30198.956}, "of_which_Kumagai_Oba_correction_eV": 2.116}, {"method": "HSE06", "charge": -4, "stable_for_fermi_levels_eV": [6.75, 7.24], "net_spin_μB": 0, "structure": "One Si lies 0.87 Å from an 8-fold site of Hf, with 3 O at 1.69 to 1.81 Å and 1 Si at 2.35 Å. One Si lies between the sites, with 3 O at 1.65 to 1.85 Å and 2 Si at 2.35 to 2.53 Å. An 8-fold site of Hf is empty, 4.23 Å from the Si and 2.13 Å from the Si. Those two atoms are 2.35 Å apart.", "energy_eV": {"HSE06": 30205.059}, "of_which_Kumagai_Oba_correction_eV": 3.34, "nearest_atoms": ["Si 0.10 1.95 -0.94", "Si 0.45 -0.10 0.14", "O -0.52 0.05 1.47", "O -0.34 -0.79 -1.13", "O 1.70 2.33 -0.56", "O -0.52 3.52 -1.13", "O 0.66 1.64 -2.63", "O 1.50 -1.60 0.39", "O -2.73 -1.87 0.42", "O -0.54 -4.06 1.15", "O -0.47 2.72 1.33", "Si 2.46 1.33 0.71", "O -1.89 -1.91 2.97", "O 0.81 -1.90 2.95", "O -0.58 -3.33 -1.44", "O -1.86 1.48 -2.79", "Si -0.53 1.44 2.29", "Si -0.59 1.47 -3.71", "O -2.73 1.46 -0.34", "Si 2.72 -1.78 -0.70"], "next_state_found": {"method": "HSE06", "higher_by_eV": {"HSE06": 0.7}, "net_spin_μB": 0, "structure": "One Si lies between the sites, with 3 O at 1.60 to 1.69 Å and 1 Si at 2.23 Å. One Si lies between the sites, with 3 O at 1.71 to 1.85 Å and 2 Si at 2.23 to 2.25 Å. An 8-fold site of Hf is empty, 2.69 Å from the Si and 4.54 Å from the Si. An 8-fold site of Hf is empty, 1.12 Å from the Si and 1.15 Å from the Si. The two empty sites are 3.61 Å apart. Those two atoms are 2.23 Å apart."}}], "search": {"charges_tried": [-8, -7, -6, -5, -4, -3, -2, -1, 0, 1, 2, 3, 4], "r2SCAN_relaxations_in_the_small_cell": 763, "r2SCAN_relaxations_in_the_main_cell": 88, "HSE06_relaxations": 57}, "host_crystal": {"lattice": "relaxed in r²SCAN", "primitive_cell_Å": ["3.2908 3.2908 2.9857", "-3.2908 -3.2908 2.9857", "3.2908 -3.2908 -2.9857"], "atoms_Å": ["Hf 0.0000 -1.6454 0.7464", "Hf 3.2908 -1.6454 2.2393", "Si 3.2908 -1.6454 -0.7464", "Si 0.0000 -1.6454 3.7321", "O 3.2908 -2.8605 -1.8219", "O 0.0000 -0.4302 4.8076", "O 1.2151 -1.6454 2.6566", "O 2.0756 -1.6454 0.3291", "O 0.0000 -3.7210 1.1637", "O 3.2908 0.4302 1.8219", "O -1.2151 -1.6454 2.6566", "O 4.5059 -1.6454 0.3291"], "static_permittivity_in_r2SCAN_xx_yy_zz": [11.6, 11.6, 11.6], "supercells": {"small": {"atoms": 96, "nearest_image_Å": 11.1}, "main": {"atoms": 180, "nearest_image_Å": 13.7, "matrix": [[3, 1, 1], [-1, 0, 2], [-2, -3, -2]], "k_point": [0.23, -0.23, 0.25]}, "large": {"atoms": 360, "nearest_image_Å": 15.9}}}, "notes_on_the_results": {"notes_with_values_in_HSE06_unless_they_name_another_method": ["Si_Hf–Si_Hf(+4) fits a point charge poorly, so its correction may be off by 0.2 eV, by a rough estimate.", "Si_Hf–Si_Hf(-4) has more electrons than such parts usually hold, near the conduction band, so some may be the host's own.", "Si_Hf–Si_Hf(-4) has a charge correction of 3.3 eV, so its energy is less sure.", "As the cell gives it, Si_Hf–Si_Hf would also take the charge -6 within 0.3 eV of the conduction band. That isn't counted, as those electrons may be the host's own, and so may those of any level as near to that band.", "Si_Hf–Si_Hf(-5) has a state in which atoms of the host have left their sites to take the further electrons, which isn't counted. It would lie under the more positive charges for a Fermi level above 7.05 eV.", "As the cell gives it, Si_Hf would also take the charge -4 within 0.3 eV of the conduction band. That isn't counted, as those electrons may be the host's own, and so may those of any level as near to that band.", "Si_Hf(-6) has a state in which atoms of the host have left their sites to take the further electrons, which isn't counted. It would lie under the more positive charges for a Fermi level above 7.22 eV.", "Si_Hf(+2) has a state in which atoms of the host have joined or left their sites to take the further holes, which isn't counted. It would lie under the less positive charges for a Fermi level below 0.88 eV. The state that is given lies 0.77 eV above it."]}, "run_times": ["search of many r²SCAN relaxations, four at a time, in the small cell, 14 runs (96 atoms): 1,019 to 3,985 s each on 16 vCPUs (AMD EPYC, Intel Xeon).", "r²SCAN relaxation, in the main cell, 89 runs: 73 to 940 s each on 8 vCPUs (AMD EPYC, Intel Xeon).", "HSE06 band edges, in the primitive cell (12 atoms): 20 s on 32 vCPUs (AMD EPYC).", "r²SCAN band edges, in the primitive cell, 2 runs (12 atoms): 6 to 15 s each on 32 vCPUs (AMD EPYC).", "HSE06 relaxation, in the main cell, 58 runs: 7 to 40 s each on one H100.", "r²SCAN relaxation, in the large cell, 9 runs: 5 to 20 s each on one H100.", "PBE0 relaxation, in the main cell, 9 runs: 6 to 21 s each on one H100.", "PBE0 band edges, in the primitive cell (12 atoms): 15 s on 32 vCPUs (AMD EPYC)."]}